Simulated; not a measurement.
{"formula": "Cu2O", "space_group": "Pn-3m", "property": "a dopant's or impurity's charge states, levels and formation energy", "of": {"defect": "Al on Cu's site"}, "series": ["Guests on Cu's site in Cu2O (Pn-3m)", "Al on Cu's site in different crystals"], "results": {"r²SCAN": {"method": {"name": "r²SCAN supercell at one k-point, searched from several starting structures in PBEsol, corrected for its size, and set against HSE06's band edges, with the energies of the states that are stable or nearly so from a larger supercell of 120 atoms", "program": "VASP 6.6.1 for the supercells and the alignment of the band edges, and our DFT code for the host's permittivities, gap in HSE06 and competing phases, with our own scripts for the search, the relaxations and the size correction", "known_error": "As it's run here, against 16 measured levels of s and p elements on a site (12 in Si or Ge), this method was 0.09 eV off on average, or 7% of the gap (34% at worst), where guessing mid-gap is 31% off. That passed our mark. It gave no value for 2 more. The tests of the method as it's run here weren't blind: the calculation, and our rules for which values count, were refined after results on those cases had been seen, though nothing was fitted to them. Formation energies were checked only for 8 interstitial 3d metals in Si, and were 0.43 eV (16%) from measured ones on average, and mostly too low.", "formation_energies": "They are VASP's, all raised by 0.07 eV, which is our DFT code's difference from it on single points at a charge of +1, each with its own elements. That is because VASP's PAW files here are lighter."}, "values": {"host_band_gap_in_HSE06_eV": 2.03, "stable_charges": [2, 1, 0], "further_charges_may_be_stable": true, "transition_levels": [{"charges": "+2/+1", "above_valence_band_eV": 0.49, "below_conduction_band_eV": 1.54}, {"charges": "+1/0", "above_valence_band_eV": 1.21, "below_conduction_band_eV": 0.83}], "formation_energy_with_fermi_level_at_valence_band_top_eV": {"+2": 3.57, "+1": 4.06, "0": 5.27}, "formation_energy_with_fermi_level_in_mid_gap_eV": 5.08, "growth_for_these_energies": {"favours_the_defect": "most", "chemical_potentials_from_elements_at_0_K_eV": {"Al": -6.01, "Cu": 0.0}, "in_equilibrium_with": ["the phases into which the crystal would decompose, in its place", "solid CuO from the Materials Project", "solid CuAlO₂ from the Materials Project"]}, "unpaired_electrons": {"+2": 0, "+1": 1, "0": 0}, "capture_of_a_carrier": {"charge_before": 0, "captures": "hole", "zero_phonon_line_eV": 1.21, "relaxation_energy_eV": 0.05, "mean_phonon_energy_meV": null, "huang_rhys_factor": null, "classical_barrier_to_nonradiative_capture_eV": null, "emission_peak_if_radiative_eV": 1.15, "emission_width_at_300_K_eV": 0.13}}, "bader_charges": {"method": "Bader's partition of r²SCAN's density in our DFT code, on VASP's structures and spins, in units of e. They are usually much smaller than formal charges.", "by_the_cell's_charge": {"+2": {"guest": 2.23, "atom_that_it_replaces": 0.57, "nearest_neighbours": [{"element": "O", "count": 2, "mean_charge": -1.41, "in_the_perfect_crystal": -1.15}]}, "+1": {"guest": 1.95, "atom_that_it_replaces": 0.57, "nearest_neighbours": [{"element": "O", "count": 2, "mean_charge": -1.41, "in_the_perfect_crystal": -1.15}]}, "0": {"guest": 1.7, "atom_that_it_replaces": 0.57, "nearest_neighbours": [{"element": "O", "count": 2, "mean_charge": -1.41, "in_the_perfect_crystal": -1.15}]}}}, "second_code": {"method": "Our DFT code repeated the stable states in r²SCAN as single points on VASP's structures and spins, with its own PAW files and its own energies of the elements. It then searched each for a lower electronic state, with the spin free and the atoms held. The structures, the band edges, any change in a larger supercell and any hydrogen-like estimate are taken from the first calculation, so those aren't checked.", "levels_above_valence_band": {"(+2/+1)": {"VASP_eV": 0.49, "dft_eV": 0.51, "difference_as_percent_of_the_gap": 1.2}, "(+1/0)": {"VASP_eV": 1.21, "dft_eV": 1.23, "difference_as_percent_of_the_gap": 1.0}}, "formation_energy_from_the_elements_in_mid_gap": {"VASP_eV": -1.0, "dft_eV": -0.93, "difference_as_percent": 6.6}, "search_by_charge": {"+2": "It found no state more than 0.05 eV lower.", "+1": "It found no state more than 0.05 eV lower.", "0": "It found no state more than 0.05 eV lower."}}, "g0w0": {"method": "Our DFT code ran G₀W₀ from r²SCAN, without spin–orbit coupling, on the host's own cell, with a k-mesh of 4×4×4, and on the defect's closed shells, with the supercell's 54 sites and one k-point. A closed shell's quasiparticle gives the level with the atoms held, and our own code corrects that for the cell's size, taking its charge as a point. VASP's energy of the relaxation that follows is added where an electron leaves, and subtracted where one arrives. A level that takes several electrons at once is the mean of its steps. These levels weren't converged in the cell's size or checked against measurements, and a d or f level can depend strongly on the functional from which G₀W₀ starts.", "host's_gap_eV": 1.7, "levels": {"(+2/+1)": {"r²SCAN's_level_as_percent_of_HSE06's_gap": 24, "G₀W₀'s_level_above_its_valence_band_eV": 0.11, "as_percent_of_its_gap": 6, "steps": [{"from_charge": 2, "to_charge": 1, "G₀W₀'s_level_with_the_atoms_held_eV": 0.2, "r²SCAN's_relaxation_energy_eV": 0.1, "change_in_a_larger_supercell_eV": 0.01}]}, "(+1/0)": {"r²SCAN's_level_as_percent_of_HSE06's_gap": 59, "G₀W₀'s_level_above_its_valence_band_eV": 0.99, "as_percent_of_its_gap": 58, "steps": [{"from_charge": 0, "to_charge": 1, "G₀W₀'s_level_with_the_atoms_held_eV": 0.98, "r²SCAN's_relaxation_energy_eV": 0.06, "change_in_a_larger_supercell_eV": -0.04}]}}}}, "HSE06": {"method": {"name": "HSE06 supercell at one k-point, with the atoms relaxed from where r²SCAN left them after a search in PBEsol, and corrected for its size, with r²SCAN's changes of energy in a larger supercell of 120 atoms", "program": "Our DFT code, after the semilocal runs in VASP 6.6.1, with our own scripts for the search, the relaxations and the size correction", "known_error": "As it's run here, against 18 measured levels of s and p elements on a site (13 in Si or Ge), this method was 0.08 eV off on average, or 9% of the gap (36% at worst), and mostly too high, where guessing mid-gap is 32% off. That passed our mark. The tests of the method as it's run here weren't blind: the calculation, and our rules for which values count, were refined after results on those cases had been seen, though nothing was fitted to them."}, "values": {"host_band_gap_eV": 2.03, "stable_charges": [2, 1, 0], "further_charges_may_be_stable": true, "transition_levels": [{"charges": "+2/+1", "above_valence_band_eV": 0.23, "below_conduction_band_eV": 1.8}, {"charges": "+1/0", "above_valence_band_eV": 1.17, "below_conduction_band_eV": 0.86}], "capture_of_a_carrier": {"charge_before": 0, "captures": "hole", "zero_phonon_line_eV": 1.17, "relaxation_energy_eV": 0.15, "mean_phonon_energy_meV": 55, "huang_rhys_factor": null, "classical_barrier_to_nonradiative_capture_eV": 1.67, "emission_peak_if_radiative_eV": 1.02, "emission_width_at_300_K_eV": 0.24}}}, "DD-RSH-CAM": {"method": {"name": "DD-RSH-CAM supercell at one k-point, with the atoms relaxed from where r²SCAN left them after a search in PBEsol, and corrected for its size, with r²SCAN's changes of energy in a larger supercell of 120 atoms", "program": "Our DFT code, after the semilocal runs in VASP 6.6.1, with our own scripts for the search, the relaxations and the size correction", "known_error": "As it's run here, against 16 measured levels of s and p elements on a site (13 in Si or Ge), this method was 0.10 eV off on average, or 10% of the gap (42% at worst), and mostly too high, where guessing mid-gap is 31% off. That passed our mark. It gave no value for 2 more. The tests of the method as it's run here weren't blind: the calculation, and our rules for which values count, were refined after results on those cases had been seen, though nothing was fitted to them."}, "values": {"host_band_gap_eV": 2.34, "stable_charges": null, "transition_levels": [{"charges": "+1/0", "above_valence_band_eV": null, "below_conduction_band_eV": null}]}}}, "agreement": "The functionals r²SCAN and HSE06 agree that this defect can turn positive (a donor level), and that it is stable at a charge of +2, +1 and 0. A level counts here however deep it is, and needn't dope the crystal. Further charges may be stable in each. The defect has no settled list of charges in DD-RSH-CAM. Of the levels that can be compared, (+2/+1) differs most: r²SCAN and HSE06 put it 24% and 11% of the way up their gaps, and differ by 13% of the gap. Levels that aren't settled in DD-RSH-CAM are left out of this comparison, and may differ more. These results aren't independent: the hybrids start from r²SCAN's structures and spins, or from each other's, and try no other charge, and r²SCAN takes HSE06's band edges.", "formation_energy_from_the_elements_in_mid_gap": {"about": "The guest comes from its element at 0 K, and any atom that it replaces returns to its own, so no compound limits their chemical potentials. The Fermi level is in the middle of HSE06's gap, and each method has its own lowest charge there. The elements have r²SCAN's structures and magnetic orders in each method, but for weak moments and moves worth under 0.05 eV, and any change that r²SCAN found in a larger supercell is added in each. Unless it's noted otherwise, the r²SCAN and rev-vdW-DF2 values are VASP's, shifted by our DFT code's difference from it on single points in r²SCAN. The HSE06 value comes from the same code and supercells as its levels, with no dispersion forces. The rev-vdW-DF2 value comes from single points in VASP on r²SCAN's structures and spins, at each charge within 0.5 eV of the lowest in r²SCAN. HSE06's and rev-vdW-DF2's formation energies haven't been checked against measurements.", "r²SCAN": {"program": "VASP, shifted towards our DFT code", "charge": 1, "energy_eV": -0.93}, "HSE06": {"program": "our DFT code", "charge": 1, "energy_eV": -0.48, "by_charge_with_fermi_level_at_valence_band_top_eV": {"+2": -1.73, "+1": -1.5, "0": -0.33}}, "rev-vdW-DF2": {"program": "VASP, shifted towards our DFT code", "charge": 1, "energy_eV": -0.98}, "agreement": {"on_the_sign": "they agree", "spread_eV": 0.5, "spread_as_percent_of_the_mean_size": 63}}, "explaining_quantities": {"about": "These are for the first supercell, and the charges that came out stable, except those whose energy is only an estimate. Each functional relaxes from the last one's structure, and stops once it's predicted to gain under 8 meV more (16 in r²SCAN, after its first step), so distances may be a few hundredths of an Å off its own minimum, or still the last one's. One k-point can split bonds that should be equal, by as much as 6% for a soft centre in a narrow gap, and so a splitting of that size doesn't show a real distortion. A guest's move off its site may be false too. Orbitals are Kohn–Sham ones at the supercell's one k-point, which misses the band edges, and count from that functional's own valence-band top with no correction for the cell's charge, so they aren't transition levels. The nearest atoms needn't all be bonded.", "host_band_edges_on_r²SCAN's_structure_with_the_mean_potentials_aligned": {"r²SCAN": {"valence_band_top_eV": 0.0, "conduction_band_bottom_eV": 0.79}, "HSE06": {"valence_band_top_eV": -0.82, "conduction_band_bottom_eV": 1.21}}, "host_static_permittivity_in_r²SCAN_principal_values": [9.2, 9.2, 9.2], "r²SCAN": {"moments_and_shares": "within VASP's atomic spheres", "nearest_atoms_of_the_replaced_atom_Å": {"O": [1.84, 1.84]}, "by_charge": {"+2": {"nearest_atoms_Å": {"O": [1.75, 1.75]}, "guest_off_its_site_Å": 0.6, "largest_move_of_a_host_atom_Å": 0.24, "the_cell's_moment_μB": 0, "highest_filled_orbital": {"eV": -0.23, "percent_on_the_guest": 0}, "lowest_empty_orbital": {"eV": 0.25, "percent_on_the_guest": 7}}, "+1": {"nearest_atoms_Å": {"O": [1.77, 1.77]}, "guest_off_its_site_Å": 0.62, "largest_move_of_a_host_atom_Å": 0.26, "the_cell's_moment_μB": 1, "moment_on_the_guest_μB": 0.08, "highest_filled_orbital": {"eV": 0.24, "percent_on_the_guest": 7}, "lowest_empty_orbital": {"eV": 0.66, "percent_on_the_guest": 6}}, "0": {"nearest_atoms_Å": {"O": [1.78, 1.78]}, "guest_off_its_site_Å": 0.62, "largest_move_of_a_host_atom_Å": 0.3, "the_cell's_moment_μB": 0, "highest_filled_orbital": {"eV": 0.61, "percent_on_the_guest": 6}, "lowest_empty_orbital": {"eV": 1.3, "percent_on_the_guest": 2}}}}, "HSE06": {"moments_and_shares": "Hirshfeld's and Voronoi's, in our DFT code", "nearest_atoms_of_the_replaced_atom_Å": {"O": [1.84, 1.84]}, "by_charge": {"+2": {"nearest_atoms_Å": {"O": [1.73, 1.73]}, "guest_off_its_site_Å": 0.58, "largest_move_of_a_host_atom_Å": 0.24, "the_cell's_moment_μB": 0, "highest_filled_orbital": {"eV": -0.24, "percent_on_the_guest": 0}, "lowest_empty_orbital": {"eV": 1.19, "percent_on_the_guest": 18}}, "+1": {"nearest_atoms_Å": {"O": [1.76, 1.76]}, "guest_off_its_site_Å": 0.58, "largest_move_of_a_host_atom_Å": 0.26, "the_cell's_moment_μB": 1, "moment_on_the_guest_μB": 0.16, "highest_filled_orbital": {"eV": 0.48, "percent_on_the_guest": 19}, "lowest_empty_orbital": {"eV": 1.79, "percent_on_the_guest": 15}}, "0": {"nearest_atoms_Å": {"O": [1.78, 1.78]}, "guest_off_its_site_Å": 0.54, "largest_move_of_a_host_atom_Å": 0.3, "the_cell's_moment_μB": 0, "highest_filled_orbital": {"eV": 1.03, "percent_on_the_guest": 17}, "lowest_empty_orbital": {"eV": 2.52, "percent_on_the_guest": 3}}}}, "DD-RSH-CAM": {"moments_and_shares": "Hirshfeld's and Voronoi's, in our DFT code", "nearest_atoms_of_the_replaced_atom_Å": {"O": [1.84, 1.84]}, "by_charge": {"+1": {"is_settled": false, "nearest_atoms_Å": {"O": [1.74, 1.74]}, "guest_off_its_site_Å": 0.53, "largest_move_of_a_host_atom_Å": 0.26, "the_cell's_moment_μB": 1, "moment_on_the_guest_μB": 0.06, "highest_filled_orbital": {"eV": 0.84, "percent_on_the_guest": 21}, "lowest_empty_orbital": {"eV": 3.06, "percent_on_the_guest": 12}}, "0": {"is_settled": false, "nearest_atoms_Å": {"O": [1.76, 1.76]}, "guest_off_its_site_Å": 0.52, "largest_move_of_a_host_atom_Å": 0.28, "the_cell's_moment_μB": 0, "highest_filled_orbital": {"eV": 1.21, "percent_on_the_guest": 20}, "lowest_empty_orbital": {"eV": 2.94, "percent_on_the_guest": 4}}}}}, "structure": {"host": {"relaxed_in": "r²SCAN", "relaxed_by": "our DFT code", "origin_choice": 2, "cell": {"a": 4.247}, "sites": [["Cu", "4b", 0, 0, 0], ["O", "2a", 0.25, 0.25, 0.25]], "starting_structure": "a measured one from the Crystallography Open Database"}, "defect_in_r²SCAN": {"supercell_vectors_Å": [[0.0, -4.247, -8.493], [-8.493, 0.0, 4.247], [-4.247, 8.493, 0.0]], "the_16_nearest_atoms_from_the_guest_by_charge_Å": {"+2": [["O", 1.43, 0.5, 0.87], ["O", -0.42, -1.36, -1.02], ["Cu", -1.74, 1.75, -0.04], ["Cu", -1.69, -0.34, 1.94], ["Cu", 0.55, 1.71, 2.06], ["Cu", 0.4, 1.73, -2.07], ["Cu", -1.59, -0.43, -2.19], ["Cu", -1.58, -2.49, -0.06], ["Cu", 2.54, 1.69, -0.08], ["O", -0.63, 2.85, -1.03], ["O", -2.87, 0.69, 0.97], ["Cu", 0.46, -2.5, 2.03], ["Cu", 2.55, -0.47, 2.0], ["Cu", 0.55, -2.48, -2.15], ["O", -0.62, -1.38, 3.02], ["Cu", 2.6, -0.36, -2.19]], "+1": [["O", 1.47, 0.46, 0.87], ["O", -0.37, -1.39, -1.02], ["Cu", -1.75, 1.77, -0.03], ["Cu", -1.71, -0.35, 1.97], ["Cu", 0.57, 1.67, 2.07], ["Cu", -1.56, -0.46, -2.19], ["Cu", 0.41, 1.76, -2.1], ["Cu", -1.54, -2.5, -0.06], ["Cu", 2.55, 1.66, -0.07], ["O", -0.64, 2.88, -1.07], ["O", -2.9, 0.71, 1.0], ["Cu", 2.59, -0.51, 2.0], ["Cu", 0.47, -2.57, 2.08], ["Cu", 0.58, -2.5, -2.17], ["O", -0.62, -1.43, 3.03], ["Cu", 2.63, -0.37, -2.21]], "0": [["O", -0.29, -1.38, -1.09], ["O", 1.51, 0.45, 0.83], ["Cu", -1.74, 1.85, -0.05], ["Cu", -1.71, -0.31, 1.98], ["Cu", 0.57, 1.68, 2.0], ["Cu", -1.49, -0.39, -2.22], ["Cu", -1.48, -2.44, -0.09], ["Cu", 0.4, 1.84, -2.18], ["Cu", 2.57, 1.69, -0.1], ["O", -2.9, 0.82, 1.05], ["O", -0.66, 2.97, -1.15], ["Cu", 0.47, -2.54, 2.08], ["Cu", 2.65, -0.49, 1.95], ["Cu", 0.62, -2.46, -2.27], ["O", -0.65, -1.44, 3.05], ["Cu", 2.66, -0.31, -2.28]]}}}, "notes": {"on all the methods": ["Charges from +2 to 0 were calculated, in a supercell of 54 atoms whose images lie 9.5 Å apart. There, at one mean-value k-point, away from Γ, VASP relaxed 22 defect structures with PBEsol, and then, with r²SCAN, the best at each charge that the defect held. A relaxation stops, often at its first step in the second functional, once it is predicted to gain under 4 meV more in the first or 8 meV in the second (16 after its first step), and that gain is counted. One that runs out of steps may have up to 50 meV left. The size correction (after Kumagai and Oba) uses a static permittivity of 9.2. Of the structures in PBEsol, 12 began from random distortions, at charges of +2, +1 and 0. Where PBEsol left other forms near the best there, the lowest few were relaxed in r²SCAN too. That stage found no clearly lower state that is counted. Since the first supercell's size can decide between close structures, one more of them, at a charge of 0, was relaxed in r²SCAN in a larger one too. No clearly lower state came of that.", "Only the nearest neighbours are listed, so longer bonds may be left out.", "Every value leaves out spin–orbit coupling, which in r²SCAN narrows the host's gap by 0.09 eV (11%).", "The host was relaxed with its symmetry kept. On a coarser k-mesh that both codes took, VASP's gap with the supercell's PAW files differs from our DFT code's in HSE06 by +0.007 eV (+0.4%), and in DD-RSH-CAM by +0.018 eV (+0.8%).", "DD-RSH-CAM's share of exact exchange comes from the electronic permittivity in r²SCAN, and wasn't made self-consistent. Fitted to the screening in the random-phase approximation on r²SCAN's bands, its inverse range is 1.37 Å⁻¹.", "The search can still miss a lower structure. In 91 settled defects of a random sample, twelve further random starting structures at each charge that they held lowered the least energy at some Fermi level by over 0.1 eV in 11, in r²SCAN's first supercell. The median of those falls was 0.4 eV (17% of the gap), and the largest 1.9 eV. Counting unstable charges too, 27 of 424 states fell by over 0.1 eV. This record's values include no such further random structures.", "To scale any error here, 0.1 eV is 4.9% of this crystal's gap in HSE06. The tests and other runs of ours that the methods' notes cite mostly used earlier builds of the programs."], "on r²SCAN": ["Aligned by the mean electrostatic potential, HSE06's valence-band top lies 0.82 eV below r²SCAN's, and its conduction-band bottom 0.42 eV above r²SCAN's, whose gap is 0.79 eV with the supercell's settings. Unless it is said below, a deep level stays put while those edges move, so its depth changes by that edge's shift.", "With r²SCAN, VASP also relaxed the states that are stable or nearly so in a larger supercell, of 120 atoms whose images lie 12.7 Å apart, and corrected them likewise. That changed their energies by −0.01 eV at +2, 0.00 eV at +1 and −0.04 eV at 0. The results include those changes, while the structures and the relaxation that follows a capture are the first cell's. Any other charge takes the change of the nearest one that was repeated. Counting from the valence-band top, the first cell alone gave (+2/+1) at 0.48 eV; (+1/0) at 1.25 eV.", "At a charge of +2, it has 2 O at 1.75 Å, where Cu had 2 O at 1.84 Å, and lies 0.6 Å off the site. At a charge of +1, with one unpaired electron and 44% of the atoms' spin on two Cu and one Al, it has 2 O at 1.77 Å, where Cu had 2 O at 1.84 Å, and lies 0.6 Å off the site. At a charge of 0, it has 2 O at 1.78 Å, where Cu had 2 O at 1.84 Å, and lies 0.6 Å off the site.", "These energies put the crystal 34 meV per atom above its competing phases of other formulas, so it is taken as level with them, which narrows the chemical potentials' range or fixes them.", "At a charge of 0 the defect can capture a hole from the valence-band top, which frees 1.21 eV. The atoms then move, by 2.5 amu^½ Å in mass-weighted distance, and give 0.05 eV to phonons, so the emission peaks at 1.15 eV. They relax too little within the cell for the phonons' energy to be told from noise, but by a classical estimate the band is 0.13 eV wide at half its height at 300 K. As it came, that energy is 51 meV, for a Huang–Rhys factor of 1.1, which is only for information. The two states' parabolas cross 6.1 eV up, which is the classical barrier to capture without light. Any error in HSE06's gap passes into these energies. With so little relaxation the barrier can't be told from noise either. In our tests of an earlier version of this method in GaN, emission peaks were 0.15 to 0.9 eV too low, or 4 to 26% of its gap.", "No run was made at a negative charge, since the search stops where PBEsol shows no level of the defect's own for more electrons, so such a state isn't ruled out.", "O₂ is taken as no richer than at 1000 K and 1 bar, and all else is at 0 K.", "The level (+2/+1) lies inside r²SCAN's own valence band, and would leave the gap if it moved with that edge to HSE06's.", "The chemical potentials rest on energies at 0 K in r²SCAN, by our DFT code, of the elements, the host and any competing phases, each relaxed within its symmetry and searched for lower magnetic states in small cells. Those phases were picked from lists of known and predicted crystals by earlier calculations and learned potentials' estimates, so one may have been missed. Unmeasured cells that seem to be only the host with a little of the guest weren't counted."], "on HSE06": ["Our DFT code then relaxed the perfect cell and three of the defect's structures in HSE06, on the same lattice. The perfect cell's atoms hardly moved. The valence-band top is the perfect cell's highest level, moved by HSE06's step from its k-point to the true top, and the gap of 2.0 eV is HSE06's by our DFT code.", "At each structure's end our DFT code searched for a lower electronic state, with the net spin free. The atoms were held in that search, so it can miss a state that is lower only once they have moved. For the states that count it found none more than 0.03 eV lower.", "With r²SCAN, VASP also relaxed the states that are stable or nearly so in a larger supercell, of 120 atoms whose images lie 12.7 Å apart, and corrected them likewise. That changed their energies by −0.01 eV at +2, 0.00 eV at +1 and −0.04 eV at 0. HSE06 wasn't run in that cell, and its energies at those charges are given the same changes. Any other charge takes the change of the nearest one that was repeated.", "As the Fermi level rises through the gap, the defect's charge goes from +2 to +1, then 0. (+2/+1) lies 0.23 eV above the valence-band top and 1.80 eV below the conduction-band bottom. (+1/0) lies 1.17 eV above the valence-band top and 0.86 eV below the conduction-band bottom. No negative state was found to be stable in the gap.", "Counting from the valence-band top, the study from r²SCAN's energies, in the same gap, has (+2/+1) at 0.49 eV; (+1/0) at 1.21 eV.", "At a charge of +2, it has 2 O at 1.73 Å, where Cu had 2 O at 1.84 Å, and lies 0.6 Å off the site. At a charge of +1, with one unpaired electron and 54% of the atoms' spin on two Cu and one Al, it has 2 O at 1.76 Å, where Cu had 2 O at 1.84 Å, and lies 0.6 Å off the site. At a charge of 0, it has 2 O at 1.78 Å, where Cu had 2 O at 1.84 Å, and lies 0.5 Å off the site.", "The defect's own relaxation in HSE06 gained 0.04 eV at +2, 0.02 eV at +1 and 0.06 eV at 0.", "At a charge of 0 the defect can capture a hole from the valence-band top, which frees 1.17 eV. The atoms then move, by 2.6 amu^½ Å in mass-weighted distance, and give 0.15 eV to phonons, so the emission peaks at 1.02 eV. By the forces that set off that motion, the phonons' mean energy is 55 meV. That makes the band 0.22 eV wide at half its height in the cold, and 0.24 eV at 300 K. The two states' parabolas cross 1.7 eV up, which is the classical barrier to capture without light. Any error in HSE06's gap passes into these energies. Stiff modes rule the phonons' mean energy, and far softer ones the atoms' motion, so that Huang–Rhys factor can't be trusted. This hybrid's light, as it's calculated here, wasn't checked against measurement.", "No run was made at a negative charge, since the search stops where PBEsol shows no level of the defect's own for more electrons, so such a state isn't ruled out. That near the valence-band top, and at so high a charge, (+2/+1) may not lie in the gap at all, given the error of the correction for the cell's size."], "on DD-RSH-CAM": ["Our DFT code then relaxed the perfect cell and three of the defect's structures in DD-RSH-CAM, on the same lattice. The perfect cell's atoms hardly moved. The valence-band top is the perfect cell's highest level, moved by DD-RSH-CAM's step from its k-point to the true top, and the gap of 2.3 eV is DD-RSH-CAM's by our DFT code. DD-RSH-CAM's share of exact exchange falls from 100% at short range to 12% at long range, which is the inverse of the crystal's electronic permittivity, and is half way between at 0.3 Å. In our tests DD-RSH-CAM gives Cu₂O its measured gap, but makes those of CuCl, CuBr and CuI 0.5 to 0.8 eV too wide.", "At each structure's end our DFT code searched for a lower electronic state, with the net spin held, since that search didn't finish in the perfect cell. The atoms were held in that search, so it can miss a state that is lower only once they have moved. For the states that count it found none more than 0.03 eV lower.", "With r²SCAN, VASP also relaxed the states that are stable or nearly so in a larger supercell, of 120 atoms whose images lie 12.7 Å apart, and corrected them likewise. That changed their energies by −0.01 eV at +2, 0.00 eV at +1 and −0.04 eV at 0. DD-RSH-CAM wasn't run in that cell, and its energies at those charges are given the same changes. Any other charge takes the change of the nearest one that was repeated.", "As the Fermi level rises through the gap, the defect's charge seems to go from +1 to 0. (+1/0) isn't settled, and came out 2.27 eV above the valence-band top and 0.07 eV below the conduction-band bottom. No negative state was found to be stable in the gap.", "Counting from the valence-band top, the study from r²SCAN's energies, in HSE06's gap of 2.0 eV, has (+2/+1) at 0.49 eV; (+1/0) at 1.21 eV. That puts (+2/+1) 1.54 eV and (+1/0) 0.83 eV below HSE06's conduction-band bottom.", "At a charge of +1, with one unpaired electron, it has 2 O at 1.74 Å, where Cu had 2 O at 1.84 Å, and lies 0.5 Å off the site. At a charge of 0, it has 2 O at 1.76 Å, where Cu had 2 O at 1.84 Å, and lies 0.5 Å off the site.", "The defect's own relaxation in DD-RSH-CAM gained 0.14 eV at +2, 0.07 eV at +1 and 0.09 eV at 0.", "No run was made at a negative charge, since the search stops where PBEsol shows no level of the defect's own for more electrons, so such a state isn't ruled out."]}, "run_times": ["HSE06 single point, with a search for lower states, in our DFT code, 2 runs (54 atoms): 360 to 450 s each on 8 vCPUs (AMD EPYC).", "HSE06 relaxation, with a search for lower states, in our DFT code, 4 runs (54 atoms): 210 to 1,393 s each on 8 vCPUs (AMD EPYC, Intel Xeon).", "HSE06 band edges of the host in our DFT code (6 atoms): 7 s on 16 vCPUs (AMD EPYC).", "DD-RSH-CAM single point, with a search for lower states, in our DFT code (54 atoms): 2,666 s on 8 vCPUs (AMD EPYC).", "DD-RSH-CAM relaxation, with a search for lower states, in our DFT code, 4 runs (54 atoms): 512 to 4,667 s each on 8 vCPUs (Intel Xeon).", "DD-RSH-CAM band edges of the host in our DFT code (6 atoms): 8 s on 16 vCPUs (AMD EPYC).", "HSE06 single point of a reference in our DFT code, 2 runs (1 atoms): 11 to 38 s each on 8 vCPUs (AMD EPYC).", "r²SCAN single point, with a search for lower states, in our DFT code, 4 runs (54 atoms): 64 to 84 s each on 8 vCPUs (AMD EPYC, Intel Xeon).", "r²SCAN single point of a reference in our DFT code, 2 runs (1 atoms): 3 to 4 s each on 8 vCPUs (AMD EPYC).", "G₀W₀ of the host in our DFT code (6 atoms): 28 s on 16 vCPUs (Intel Xeon).", "G₀W₀ of a doped supercell in our DFT code, 2 runs (54 atoms): 87 to 150 s each on 16 vCPUs (Intel Xeon)."]}